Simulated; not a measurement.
{"formula": "Mn2PtS6", "space_group": "C2/m", "property": "band gap", "method": {"name": "HSE06, without phonons or spin–orbit coupling, but for the values that name the coupling", "program": "dft", "known_error": "In our tests on 44 magnetic insulators of 3d metals, HSE06 missed the measured gap, mostly an edge of absorption, by 0.7 eV on average, and was usually too wide."}, "notes": ["Whether the gap is direct is judged in the zone of the magnetic cell, which is twice as large as the crystal's primitive cell and folds its bands.", "That is with the moments along c, and is only an estimate, since a magnet's band edges may be other states in the two methods.", "The remaining notes are on the crystal's structure and ground state.", "r²SCAN+rVV10 can choose the wrong magnetic order, or give one to a crystal that really has none."], "values": {"band_gap_eV": 1.09, "gap_type": "indirect", "least_direct_gap_eV": 1.21, "band_gap_with_spin_orbit_eV": 1.07}, "structure": {"cell": {"a": 15.04, "b": 3.42, "c": 6.907, "beta": 104.62}, "sites": [["Mn", "4i", 0.3313, 0, 0.6645], ["Pt", "2a", 0, 0, 0], ["S", "4i", 0.1639, 0, 0.0993], ["S", "4i", 0.1709, 0, 0.5698], ["S", "4i", 0.4925, 0, 0.7578]], "relaxed_in": "r²SCAN+rVV10", "starting_structure": "a calculated one from the Alexandria database"}, "ground_state": {"method": "r²SCAN+rVV10", "program": "dft", "energy_above_hull_meV_per_atom": 20, "band_gap_eV": 0.79, "band_gap_with_spin_orbit_eV": 0.78, "magnetic_order": "antiferromagnetic"}, "notes_on_the_results": {"notes": ["The gap with spin–orbit coupling is HSE06's, less the 0.02 eV that the coupling takes from the gap in r²SCAN+rVV10 on this structure."]}, "run_times": {"this_property": ["HSE06 single point with band energies (18 atoms, 24 k-points, bands at 9 k-points, spin-polarised): 66 s on 16 vCPUs (AMD EPYC).", "PBEsol+U single point, 6 runs (18 atoms, 10 k-points, spin-polarised): 9 to 15 s each on 4 vCPUs (AMD EPYC), summing to 72 s.", "PBEsol+U search for the lowest filling of the orbitals (18 atoms, 10 k-points, spin-polarised, light settings): 9 s on 4 vCPUs (AMD EPYC).", "HSE06 single point with band energies (18 atoms, 24 k-points, bands at 9 k-points, spin-polarised): 8.1 min on 16 vCPUs (AMD EPYC).", "Together these used 2.5 vCPU-hours."]}}